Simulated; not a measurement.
{"formula": "Ta10W", "space_group": "C2/m", "property": "relaxed structure and formation energy", "method": {"name": "r²SCAN", "program": "dft", "known_error": "On alloys and other crystals with few anions or none in our tests, it missed measured formation enthalpies by 0.05 eV per atom and volumes by 1.5% on average. Its competing phases and elements may have used one too. Put on one zero, their energies agreed within 0.13 meV per atom in nine of ten, but about one magnetic run in fifty ended in another state."}, "notes": ["A learned potential took the relaxation's first steps, and DFT finished it. No distortion of lower symmetry was looked for, except any that an order of spins or orbitals brings, so the crystal may be unstable against one.", "The values with spin–orbit coupling rest on a further run, with no atom moved. All the others leave it out.", "The hull is built from a list of measured and predicted phases of these elements, in the same method. Most of those were relaxed by a learned potential and then loosely by DFT, which in a few left the potential's cell as it was.", "In our tests the cohesive energies of 22 transition metals missed by 0.4 eV per atom on average, and a compound carries its elements' errors in proportion.", "The states at the Fermi level are averaged over about 0.1 eV.", "A label such as Ta1 counts that element's sites, in the structure's order.", "The formation energy is relative to bcc Ta and bcc W.", "Our list of phases has no other structure of this formula, so none was compared."], "values": {"formation_energy_eV_per_atom": -0.017, "energy_above_hull_meV_per_atom": 13, "cohesive_energy_eV_per_atom": 7.97, "band_gap_eV": 0.0, "states_at_fermi_level_per_eV_per_atom": 1.1, "unenhanced_sommerfeld_coefficient_mJ_per_K2_per_mol_of_atoms": 2.59, "density_g_per_cm3": 16.89, "volume_Å3_per_atom": 17.82, "magnetic_order": "none", "formation_energy_with_spin_orbit_eV_per_atom": -0.016, "band_gap_with_spin_orbit_eV": 0.0, "states_at_fermi_level_with_spin_orbit_per_eV_per_atom": 1.13, "dimensions_of_bonding": 3, "is_polar": false, "nearest_neighbours_Å": {"Ta–Ta": 2.8, "Ta–W": 2.8}, "neighbours": {"Ta1": "1 W at 2.80 Å and 13 Ta at 2.84 to 3.36 Å", "Ta2": "1 W at 2.82 Å and 13 Ta at 2.84 to 3.31 Å", "Ta3": "13 Ta (8 at 2.82 to 2.88 and 5 at 3.27 to 3.31 Å) and 1 W at 3.31 Å", "Ta4": "2 W at 2.83 Å and 12 Ta at 2.84 to 3.36 Å", "Ta5": "12 Ta (8 at 2.80 to 2.86 and 4 at 3.28 to 3.30 Å) and 2 W at 3.31 Å", "W": "14 Ta (8 at 2.80 to 2.83 and 6 at 3.31 Å)"}, "lowest_mixture_of_other_formulas": [{"formula": "Ta", "space_group": "P-42_1m", "share_of_atoms": 0.636, "formation_energy_eV_per_atom": -0.01, "lies_below_the_elements_reference": true, "structure_is_from": "the Materials Project"}, {"formula": "Ta3W", "space_group": "Immm", "share_of_atoms": 0.364, "formation_energy_eV_per_atom": -0.064, "structure_is_from": "Alexandria"}], "energy_above_that_mixture_meV_per_atom": 13}, "structure": {"cell": {"a": 13.58, "b": 4.657, "c": 7.156, "beta": 120}, "sites": [["Ta", "4i", 0.0892, 0, 0.4467], ["Ta", "4i", 0.18, 0, 0.9099], ["Ta", "4i", 0.274, 0, 0.3669], ["Ta", "4i", 0.3667, 0, 0.8225], ["Ta", "4i", 0.4534, 0, 0.2754], ["W", "2a", 0, 0, 0]], "relaxed_in": "r²SCAN", "before_relaxation": {"source": "a guess, made by putting other elements into another crystal's structure, and relaxing or resizing it with learned potentials", "space_group": "C2/m", "cell": {"a": 13.586, "b": 4.657, "c": 7.165, "beta": 119.73}, "sites": [["Ta", "4i", 0.0898, 0, 0.4486], ["Ta", "4i", 0.1799, 0, 0.9098], ["Ta", "4i", 0.2732, 0, 0.3648], ["Ta", "4i", 0.3666, 0, 0.8228], ["Ta", "4i", 0.4542, 0, 0.2742], ["W", "2a", 0, 0, 0]]}}, "notes_on_the_results": {"notes": ["The relaxed crystal is itself among the listed phases, one built by analogy with a form of Ta₈WMo₂.", "No lower state came from starting with parallel or opposed spins."]}, "run_times": {"relaxation_and_ground_state": ["The learned potential PET-MAD, first guess at the structure, which DFT may not use (11 atoms): 17 s on 4 vCPUs (AMD EPYC).", "r²SCAN single point, 2 runs (11 atoms): 9 s (200 k-points, light settings) and 30 s (50 k-points, spin-polarised) on 4 vCPUs.", "r²SCAN single point, 22 runs (11 atoms): from 7 s to 18 s (both of those: 200 k-points, spin-polarised, light settings) on 16 vCPUs, summing to 4.2 min.", "r²SCAN relaxation, 2 runs (11 atoms): 11 s (192 k-points, 5 steps) and 23 s (525 k-points, 4 steps) on 16 vCPUs (AMD EPYC).", "r²SCAN single point with band energies (11 atoms, 240 k-points, bands at 296 k-points): 16 s on 16 vCPUs (AMD EPYC).", "r²SCAN single point with density of states (11 atoms, 108 k-points, 864-point k-mesh for the density of states): 8 s on 16 vCPUs (AMD EPYC).", "r²SCAN+SOC single point with density of states (11 atoms, 108 k-points, 864-point k-mesh for the density of states): 41 s on 16 vCPUs (AMD EPYC).", "Together these used 97 vCPU-minutes."]}}